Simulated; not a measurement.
{"formula": "Ru2MnSn", "space_group": "Fm-3m", "property": "surface energy and work function", "of": {"face": "(1 1 0)", "termination": "Ru2MnSn, with Ru2MnSn at 2.20 Å beneath it as cut"}, "method": {"name": "r²SCAN on a slab", "program": "dft", "known_error": "In our r²SCAN tests on four faces of Fe and Ni, work functions were 0.25 to 1.0 eV too low, and Fe's mean surface energy matched measurement; other magnets' are untested."}, "notes": ["Those differ slightly, which adds to the error of any difference between the runs, and can by itself fail a check.", "The slab was started in the crystal's magnetic order, and no other was tried at the face.", "The surface stress is rough: in our test on one face of a metal, it went from 0.8 to 1.9 N/m with the mesh and the thickness.", "The moments are sizes, for each element's outermost atoms, however deep those lie. Each is within a sphere whose radius is about 0.4 of its atom's shortest bond, so a change in that bond at the face changes the value by that alone.", "The cut breaks 14.7 Mn–Sn (3.10 Å), 14.7 Ru–Mn (2.69 Å), 14.7 Ru–Ru (3.09 to 3.11 Å) and 14.7 Ru–Sn (2.68 Å) bonds per nm², for the two new faces together.", "The slab is bare and stoichiometric. A learned potential (PET-OMat) chose its cut and starting positions, from which r²SCAN relaxed it. A reconstruction may have been missed, and no other thickness was tried.", "The values leave out spin–orbit coupling.", "The remaining notes are on the crystal's structure and ground state.", "r²SCAN can give a metal moments that are too large, or that the real one lacks, and can choose the wrong order."], "structure": {"cell": {"a": 6.206}, "sites": [["Ru", "8c", 0.25, 0.25, 0.25], ["Mn", "4a", 0, 0, 0], ["Sn", "4b", 0.5, 0.5, 0.5]], "relaxed_in": "r²SCAN", "starting_structure": "a calculated one from the Materials Cloud three-dimensional crystals database, as copied in the data set Massive Atomic Diversity", "slab": {"atoms": 40, "thickness_A": 11.0, "surface_cell": {"a": 7.6, "b": 7.6, "gamma": 109.5}}}, "values": {"surface_energy_J_per_m2": 1.98, "work_function_eV": 4.47, "tensile_surface_stress_averaged_over_directions_N_per_m": 2.9, "outer_atoms_move_out_from_slab_middle_A": {"Ru": -0.14, "Sn": 0.19, "Mn": -0.04}, "moment_within_spheres_of_topmost_atoms_μB": {"Mn": 3.89}, "their_moment_within_spheres_in_the_crystal_μB": {"Mn": 3.63}}, "ground_state": {"method": "r²SCAN", "program": "dft", "energy_above_hull_meV_per_atom": 0, "magnetic_order": "antiferromagnetic"}, "run_times": {"this_property": ["The learned potential PET-OMat, first guess at the structure, which DFT may not use (8 atoms): 14 s on 4 vCPUs (AMD EPYC).", "The learned potential PET-OMat, screening and relaxations of candidate slabs, 3 runs (at most 96 atoms): from 32 s (1 face) to 80 s (8 faces) on 16 vCPUs, summing to 2.4 min.", "r²SCAN relaxation in a fixed cell, 5 runs (spin-polarised, cell with vacuum): from 49 s (16 atoms, 81 k-points, 4 steps) to 4.9 min (32 atoms, 45 k-points, 7 steps) on 16 vCPUs (AMD EPYC), summing to 12 min.", "r²SCAN single point, 8 runs (spin-polarised): from 26 s (8 atoms, 1,690 k-points) to 4.0 min (32 atoms, 91 k-points, cell with vacuum) on 16 vCPUs (AMD EPYC), summing to 17 min.", "r²SCAN single point, 2 runs (spin-polarised, cell with vacuum): 2.1 min (16 atoms, 169 k-points) and 15 min (32 atoms, 104 k-points) on 16 vCPUs (AMD EPYC).", "r²SCAN relaxation in a fixed cell (32 atoms, 45 k-points, spin-polarised, cell with vacuum, 6 steps): 24 min on 16 vCPUs (AMD EPYC).", "Together these used 19 vCPU-hours.", "These runs were for 6 cuts of its faces together."]}}